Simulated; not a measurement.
{"material": "amorphous AlN", "defect": "Yb in place of Al", "method": "These results are calculated by density functional theory, in the hybrid HSE06 unless a key names another functional. The film is modelled by 6 periodic cells, with no surface, which were chosen from 12 for a low energy and a wide gap. First the learned potential PET-MAD-S 1.6 quenched them from the melt at about 100 K/ps, with springs to keep hot anions from pairing. r²SCAN then aged each by keeping whichever of over 100 local disturbances lowered it, and r²SCAN+rVV10 relaxed it to zero stress. Plain r²SCAN then relaxed its atoms once more. Each site is a random Al atom of a cell. The film only relaxes about the defect, and isn't melted or annealed with it, so an impurity that was there during growth may be bonded otherwise. Our plane-wave PAW DFT code relaxed each charge at fixed volume and spin, first in r²SCAN (500 eV) from distorted starts and from the neighbouring charges' structures, and then in HSE06 (450 eV) from the best of those, at the k-point (¼, ¼, ¼), with Γ too for the band edges. Spin–orbit coupling and zero-point motion are left out. Charged cells have Kumagai and Oba's correction, and vertical levels that of Gake et al., both in our own code, with the film's dielectric constants from perturbation theory in r²SCAN, at Γ in one to three of its cells.", "known_error": "In our tests, mostly on vacancies, H and main-group guests in oxides and nitrides, a site's thermodynamic level in HSE06 moved by 0.05 eV in VASP at the same structures (root mean square), by 0.2 in a cell four times as large, and by 0.2 with 60% more starts, which moved a mean of six sites by 0.1. Most hardly moved, and a few by 1 eV or more. Those starts moved HSE06's vertical levels by 0.4 eV, and formation energies in both HSE06 and r²SCAN by 0.2, apart from two sites in Si₃N₄. Where we compared them, HSE06's gaps of such cells lay from about 1.5 eV under measured ones (SiO₂ and AlN) to about 1 over (Nb₂O₅), so whether a level near an edge is in a real film's gap isn't settled.", "check_against_measurements": "We found no measured level of an identified defect in an amorphous nitride. In HSE06, eleven vertical levels in amorphous oxides were 0.9 eV from measured absorption, photoemission and detrapping energies (root mean square), which misses our bar of 0.6, though an absorption also has the attraction that these leave out. The error in a change was 1.2 eV, against 2.1 for predicting none. HSE06's thermodynamic levels in two silicate glasses failed against redox potentials in melts: under 80% of pairs were in order, and changes were worse than predicting none. A melt compensates each charge and these cells don't, and the errors follow the defect's charge, by about 1 eV for each unit.", "warnings": ["Where a relaxed state has an unpaired hole on the film's anions, its spin was only tried parallel to the 4f shell's."], "definitions": "A level is the Fermi level at which two relaxed charges are equal in energy, whatever barrier lies between them. A vertical level keeps the atoms of its first charge, and has no attraction between electron and hole. Each method's edges are its own highest filled and lowest empty levels of the same cell with nothing added. They can be tail states, and they and the film's own traps can lie on the miscoordinated atoms that a fast quench leaves. U is the level at which a charge gains an electron less that at which it loses one. It is given only at sites where every carrier is on or beside the defect, and the spin on the Yb changes in both steps with no bond between anions made or broken, so its mean needn't be the difference of the mean levels. A carrier counts as spread if under about half of it lies in a sphere of 15 atoms' volume. So small a cell can't hold a shallow, hydrogen-like state. A state with no unpaired electron is spin-restricted. Each method has its own state of each charge, which is the lowest that it found, except that one with a spread carrier has to be 0.7 eV lower to count, and one with a carrier trapped elsewhere 0.5 eV. Charges that weren't tried can be lower, as the film itself can trap further carriers. A bond is any contact within 0.45 Å of the covalent radii's sum that no third atom bridges at over 80°. Formation energies have the Fermi level at the method's own valence edge, and exchange atoms with fcc Yb and fcc Al. They leave out what the glass itself gained, where undoing the defect shows a gain. If the Yb held all the change, its formal valence would be the charge plus 3. An atom's spin or share is that in its Voronoi cell.", "charges_tried": ["+1", "0", "−1"], "site": "4 of 6", "place_angstrom": [6.91, 9.7, 7.5], "bonds_of_the_Al_that_was_there_in_r2scan": "N at 1.80, N at 1.87, N at 1.92, N at 1.99 Å", "the_host_cells_atoms_by_number_of_bonds_in_r2scan": {"Al": {"3": 1, "4": 46, "5": 7}, "N": {"3": 2, "4": 48, "5": 4}}, "structure_before_relaxing_made_from_the_r2scan_host": {"lattice_angstrom": [[10.64, 0.032, 0.076], [0.032, 10.43, -0.013], [0.077, -0.012, 10.576]], "positions_angstrom": {"Al1": [0.08, 3.07, 1.51], "Al2": [3.07, 3.38, 2.06], "Al3": [7.61, 7.32, 9.14], "Al4": [1.9, 0.42, 2.37], "Al5": [1.07, 4.01, 9.24], "Al6": [3.05, 5.89, 10.3], "Al7": [10.5, 1.34, 9.67], "Al8": [6.31, 9.8, 10.33], "Al9": [8.02, 2.43, 0.24], "Al10": [1.27, 5.25, 1.97], "Al11": [1.9, 6.52, 4.48], "Al12": [4.07, 3.33, 9.37], "Al13": [9.0, 4.56, 8.73], "Al14": [5.57, 10.04, 2.49], "Al15": [0.2, 6.33, 6.88], "Al16": [3.34, 9.03, 0.44], "Al17": [6.84, 1.03, 5.59], "Al18": [6.19, 1.98, 8.67], "Al19": [9.83, 1.32, 5.18], "Al20": [0.32, 9.42, 4.92], "Al21": [7.14, 7.57, 1.67], "Al22": [8.48, 9.58, 3.5], "Al23": [8.55, 4.41, 5.58], "Al24": [6.03, 8.56, 4.52], "Al25": [3.07, 5.5, 7.19], "Al26": [9.64, 6.77, 3.81], "Al27": [3.93, 2.73, 6.53], "Al28": [3.9, 0.07, 8.43], "Al29": [5.58, 2.26, 0.91], "Al30": [10.1, 0.77, 2.19], "Al31": [7.27, 4.97, 2.44], "Al32": [9.98, 9.31, 7.76], "Al33": [0.58, 8.18, 1.86], "Al34": [7.62, 2.28, 3.06], "Al35": [5.61, 3.94, 4.78], "Al36": [4.65, 7.67, 8.6], "Al37": [6.13, 4.9, 7.8], "Al38": [1.31, 8.48, 9.44], "Al39": [6.55, 5.11, 10.47], "Al40": [1.56, 1.09, 7.09], "Al41": [4.76, 6.52, 5.56], "Al42": [9.36, 9.02, 0.22], "Al43": [3.12, 8.49, 3.56], "Al44": [0.72, 3.85, 6.39], "Al45": [4.42, 5.67, 2.53], "Al46": [8.21, 7.48, 5.93], "Al47": [4.45, 10.44, 5.56], "Al48": [2.36, 1.4, 10.29], "Al49": [4.65, 2.03, 3.53], "Al50": [9.65, 6.08, 0.57], "Al51": [1.67, 2.32, 4.13], "Al52": [2.36, 8.47, 6.65], "Al53": [8.63, 2.49, 7.47], "N54": [3.01, 5.25, 1.38], "N55": [9.71, 9.47, 2.03], "N56": [10.6, 0.18, 6.51], "N57": [4.95, 9.48, 0.95], "N58": [7.79, 4.22, 7.28], "N59": [4.72, 4.62, 6.38], "N60": [1.64, 5.47, 5.97], "N61": [10.68, 4.83, 8.02], "N62": [0.83, 1.36, 0.94], "N63": [3.75, 7.24, 6.98], "N64": [3.74, 6.7, 3.94], "N65": [1.8, 8.37, 4.89], "N66": [5.96, 6.11, 1.59], "N67": [8.29, 8.37, 7.62], "N68": [3.0, 1.65, 3.05], "N69": [4.53, 3.91, 3.27], "N70": [0.29, 4.58, 0.42], "N71": [9.78, 2.97, 5.95], "N72": [6.18, 9.81, 5.86], "N73": [5.14, 1.95, 5.31], "N74": [9.07, 2.22, 1.83], "N75": [2.22, 9.07, 2.0], "N76": [7.67, 8.48, 10.61], "N77": [9.43, 6.05, 5.59], "N78": [1.22, 3.64, 2.88], "N79": [6.49, 6.97, 5.33], "N80": [6.93, 3.66, 1.12], "N81": [2.08, 2.57, 5.98], "N82": [2.85, 4.7, 8.9], "N83": [5.98, 6.44, 8.87], "N84": [4.34, 1.9, 8.16], "N85": [7.38, 3.95, 4.11], "N86": [0.79, 7.99, 7.64], "N87": [1.35, 2.11, 8.81], "N88": [9.18, 2.68, 9.31], "N89": [6.01, 1.41, 2.54], "N90": [8.37, 5.76, 9.91], "N91": [7.35, 1.2, 7.38], "N92": [10.2, 10.01, 9.45], "N93": [0.72, 6.65, 3.0], "N94": [8.64, 6.3, 2.25], "N95": [5.84, 3.79, 9.25], "N96": [2.64, 10.11, 9.72], "N97": [5.47, 9.42, 8.65], "N98": [0.48, 0.73, 3.77], "N99": [3.13, 7.59, 9.82], "N100": [10.71, 7.64, 0.24], "N101": [6.7, 1.21, 10.29], "N102": [3.04, 10.24, 6.79], "N103": [3.68, 2.52, 0.43], "N104": [9.35, 8.5, 4.69], "N105": [8.22, 0.94, 4.32], "N106": [6.93, 8.87, 2.96], "N107": [4.47, 9.58, 3.95], "Yb108": [6.91, 9.7, 7.5]}}, "gap_in_hse06_ev": 3.6, "gap_in_r2scan_ev": 2.86, "levels": [{"charges": "+1/0", "above_valence_edge_in_hse06_ev": -0.28, "below_conduction_edge_in_hse06_ev": 3.89, "above_valence_edge_in_r2scan_ev": -0.41, "notes_on_hse06": ["Here it lies below the valence edge, so charge +1 is at best metastable.", "Here the spin changes on the atoms beside the Yb, and hardly on the Yb itself."]}, {"charges": "0/−1", "above_valence_edge_in_hse06_ev": 3.11, "below_conduction_edge_in_hse06_ev": 0.5, "above_valence_edge_in_r2scan_ev": 2.04}], "vertical_levels": [{"from_charge": "+1", "to_charge": "0", "above_valence_edge_in_hse06_ev": 0.6, "below_conduction_edge_in_hse06_ev": 3.01}, {"from_charge": "0", "to_charge": "−1", "above_valence_edge_in_hse06_ev": 3.82, "below_conduction_edge_in_hse06_ev": -0.21, "notes_on_hse06": ["Here it lies within the conduction band."]}, {"from_charge": "−1", "to_charge": "0", "above_valence_edge_in_hse06_ev": 2.33, "below_conduction_edge_in_hse06_ev": 1.27}], "states_in_hse06": [{"charge": "+1", "unpaired_electrons": 2, "carriers": "on or beside the defect", "formation_energy_in_r2scan_ev": 1.42, "correction_included_in_hse06_ev": 0.43, "bonds_of_the_added_Yb": "N at 2.18, N at 2.22, N at 2.25, N at 2.31, N at 2.75, N at 2.88, N at 2.99 Å", "atoms_with_most_spin": [{"atom": "Yb108", "spin": 1.0}, {"atom": "N97", "spin": 0.58, "from_the_added_atom_angstrom": 2.3, "bonds": "Al at 1.88, Al at 1.92, Al at 1.98, Yb at 2.31 Å"}, {"atom": "N57", "spin": 0.21, "from_the_added_atom_angstrom": 4.4, "bonds": "Al at 1.75, Al at 1.76, Al at 1.78 Å"}], "other_minima": [{"uncorrected_energy_over_this_in_hse06_ev": -0.39, "unpaired_electrons": 2, "carriers": "some trapped elsewhere in the film"}, {"uncorrected_energy_over_this_in_hse06_ev": 1.66, "unpaired_electrons": 0}], "unpaired_electrons_tried_in_either_method": [0, 2], "starts": {"HSE06": 4, "r²SCAN": 15}, "largest_force_ev_per_angstrom": 0.036, "relaxed_positions_of_atoms_that_moved_over_0.15_angstrom": {"Al8": [6.32, 9.82, 10.49], "Al24": [6.12, 8.61, 4.66], "Al32": [10.15, 9.22, 7.77], "Al38": [1.48, 8.27, 9.45], "Al53": [8.66, 2.69, 7.45], "N58": [7.85, 4.42, 7.28], "N67": [8.6, 8.05, 7.66], "N72": [6.22, 9.83, 6.08], "N86": [0.93, 7.97, 7.69], "N91": [7.32, 1.55, 7.29], "N92": [9.76, 10.17, 9.32], "N97": [5.3, 9.41, 8.85], "Yb108": [7.38, 9.92, 7.97]}}, {"charge": "0", "unpaired_electrons": 1, "carriers": "on or beside the defect", "lowest_of_the_charges_tried_at_fermi_levels": "below 3.11 eV", "formation_energy_in_r2scan_ev": 1.01, "bonds_of_the_added_Yb": "N at 2.16, N at 2.18, N at 2.21, N at 2.27, N at 2.92, N at 2.98 Å", "atoms_with_most_spin": [{"atom": "Yb108", "spin": 0.99}], "unpaired_electrons_tried_in_either_method": [1], "starts": {"HSE06": 1, "r²SCAN": 9}, "largest_force_ev_per_angstrom": 0.03, "relaxed_positions_of_atoms_that_moved_over_0.15_angstrom": {"Al32": [10.13, 9.22, 7.78], "Al38": [1.49, 8.29, 9.46], "Al53": [8.63, 2.68, 7.45], "N58": [7.84, 4.42, 7.27], "N67": [8.6, 8.02, 7.66], "N72": [6.28, 9.85, 5.96], "N91": [7.29, 1.55, 7.28], "N92": [9.79, 10.16, 9.33], "N97": [5.35, 9.41, 8.78], "Yb108": [7.28, 9.86, 7.87]}}, {"charge": "−1", "unpaired_electrons": 0, "carriers": "on or beside the defect", "lowest_of_the_charges_tried_at_fermi_levels": "above 3.11 eV", "formation_energy_in_r2scan_ev": 3.05, "correction_included_in_hse06_ev": -0.04, "bonds_of_the_added_Yb": "N at 2.27, N at 2.29, N at 2.30, N at 2.41, N at 2.91, N at 3.01, N at 3.02 Å", "unpaired_electrons_tried_in_either_method": [0], "starts": {"HSE06": 1, "r²SCAN": 9}, "largest_force_ev_per_angstrom": 0.03, "relaxed_positions_of_atoms_that_moved_over_0.15_angstrom": {"Al32": [10.15, 9.21, 7.78], "Al38": [1.49, 8.32, 9.46], "Al53": [8.62, 2.7, 7.44], "N58": [7.86, 4.45, 7.27], "N67": [8.75, 7.87, 7.66], "N77": [9.53, 6.0, 5.45], "N86": [0.97, 8.0, 7.69], "N91": [7.28, 1.6, 7.25], "N92": [9.87, 10.13, 9.35], "N97": [5.31, 9.4, 8.79], "Yb108": [7.37, 9.83, 7.89]}}]}